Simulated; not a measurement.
{"series": "The resistance of grain boundaries in CuAl2 (θ phase): twins by 180° about the boundary's normal", "what_changes": "the plane. A member keeps its usual name, which may be another description of the same boundary.", "about": "These values are gathered from the members' own records, and the series may have further members that aren't given here. A pair of members is compared in the methods that have both. The methods disagree on it if two put it in opposite orders, each by more than any stated margin, and it's otherwise too close to tell if one is within that margin. Signs are counted likewise. A percentage is null where the mean size is within the margin. Agreement between methods doesn't show that they're right.", "quantities": [{"quantity": "the specific resistance at 300 K, in fΩ m²", "methods_and_checks": ["Landauer transmission from plane-wave DFT, in r²SCAN, PBEsol and LAK (the meta-GGA of Lebeda, Aschebrock and Kümmel), across one flat, ordered boundary that r²SCAN relaxed from potentials' proposals. The resistance leaves out the perfect crystals' ballistic one. We found no usable measurement of the resistance of a boundary or fault in such a compound. On elemental metals' clean boundaries this method missed its lab check, as in earlier studies, since real polycrystals resisted up to several times as much."], "members": [{"member": "(101)[010] symmetric tilt boundary", "note": "Its disturbed atoms lie in separate layers, or spread over more than 9 Å, so it may include a fault beside the named boundary, and its values are those of the whole. Few or none of the search's random starts led straight to this form, so a lower one may well exist.", "r²SCAN": 0.685, "PBEsol": 0.629, "LAK": 0.717}, {"member": "(102)[010] symmetric tilt boundary", "note": "Its disturbed atoms lie in separate layers, or spread over more than 9 Å, so it may include a fault beside the named boundary, and its values are those of the whole.", "r²SCAN": 0.815, "PBEsol": 0.738, "LAK": 0.848}, {"member": "(103)[010] symmetric tilt boundary", "note": "Its disturbed atoms lie in separate layers, or spread over more than 9 Å, so it may include a fault beside the named boundary, and its values are those of the whole.", "r²SCAN": 0.839, "PBEsol": 0.778, "LAK": 0.884}, {"member": "(111)[1-10] symmetric tilt boundary", "note": "Its disturbed atoms lie in separate layers, or spread over more than 9 Å, so it may include a fault beside the named boundary, and its values are those of the whole. Few or none of the search's random starts led straight to this form, so a lower one may well exist.", "r²SCAN": 0.845, "PBEsol": 0.788, "LAK": 0.873}, {"member": "(112)[1-10] symmetric tilt boundary", "note": "Its disturbed atoms lie in separate layers, or spread over more than 9 Å, so it may include a fault beside the named boundary, and its values are those of the whole. Few or none of the search's random starts led straight to this form, so a lower one may well exist.", "r²SCAN": 0.589, "PBEsol": 0.518, "LAK": 0.614}, {"member": "(114)[1-10] symmetric tilt boundary", "note": "Its disturbed atoms lie in separate layers, or spread over more than 9 Å, so it may include a fault beside the named boundary, and its values are those of the whole.", "r²SCAN": 1.05, "PBEsol": 1.0, "LAK": 1.09}, {"member": "(201)[010] symmetric tilt boundary", "note": "Its disturbed atoms lie in separate layers, or spread over more than 9 Å, so it may include a fault beside the named boundary, and its values are those of the whole.", "r²SCAN": 0.885, "PBEsol": 0.832, "LAK": 0.904}, {"member": "(211) twin boundary", "note": "Its disturbed atoms lie in separate layers, or spread over more than 9 Å, so it may include a fault beside the named boundary, and its values are those of the whole.", "r²SCAN": 0.915, "PBEsol": 0.869, "LAK": 0.949}, {"member": "(213) twin boundary", "note": "Its disturbed atoms lie in separate layers, or spread over more than 9 Å, so it may include a fault beside the named boundary, and its values are those of the whole.", "r²SCAN": 0.652, "PBEsol": 0.593, "LAK": 0.681}, {"member": "(301)[010] symmetric tilt boundary", "note": "Its disturbed atoms lie in separate layers, or spread over more than 9 Å, so it may include a fault beside the named boundary, and its values are those of the whole.", "r²SCAN": 0.964, "PBEsol": 0.874, "LAK": 1.0}, {"member": "(312) twin boundary", "note": "Its disturbed atoms lie in separate layers, or spread over more than 9 Å, so it may include a fault beside the named boundary, and its values are those of the whole.", "r²SCAN": 0.769, "PBEsol": 0.711, "LAK": 0.797}, {"member": "(321) twin boundary", "note": "Its disturbed atoms lie in separate layers, or spread over more than 9 Å, so it may include a fault beside the named boundary, and its values are those of the whole.", "r²SCAN": 1.16, "PBEsol": 1.11, "LAK": 1.18}, {"member": "(323) twin boundary", "note": "Its disturbed atoms lie in separate layers, or spread over more than 9 Å, so it may include a fault beside the named boundary, and its values are those of the whole.", "r²SCAN": 1.15, "PBEsol": 1.08, "LAK": 1.19}, {"member": "(332)[1-10] symmetric tilt boundary", "note": "Its disturbed atoms lie in separate layers, or spread over more than 9 Å, so it may include a fault beside the named boundary, and its values are those of the whole. In the transmission's longer slab r²SCAN leaves a force of 0.11 eV/Å on a relaxed atom.", "r²SCAN": 0.464, "PBEsol": 0.408, "LAK": 0.479}, {"member": "(411) twin boundary", "note": "Its disturbed atoms lie in separate layers, or spread over more than 9 Å, so it may include a fault beside the named boundary, and its values are those of the whole.", "r²SCAN": 0.939, "PBEsol": 0.855, "LAK": 0.972}, {"member": "(431) twin boundary", "note": "Its disturbed atoms lie in separate layers, or spread over more than 9 Å, so it may include a fault beside the named boundary, and its values are those of the whole.", "r²SCAN": 1.31, "PBEsol": 1.22, "LAK": 1.36}, {"member": "Σ5 (210)[001] symmetric tilt boundary", "note": "Its disturbed atoms lie in separate layers, or spread over more than 9 Å, so it may include a fault beside the named boundary, and its values are those of the whole.", "r²SCAN": 0.615, "PBEsol": 0.559, "LAK": 0.646}, {"member": "Σ5 (310)[001] symmetric tilt boundary", "note": "Its disturbed atoms lie in separate layers, or spread over more than 9 Å, so it may include a fault beside the named boundary, and its values are those of the whole.", "r²SCAN": 0.503, "PBEsol": 0.449, "LAK": 0.524}], "agreement": {"margin": 0.02, "all methods": {"on_each_member's_sign": {"agree": 18, "disagree": 0}, "on_each_pair's_order": {"agree": 147, "disagree": 0, "too_close_to_tell": 6}}, "PBEsol against r²SCAN": {"on_each_member's_sign": {"agree": 18, "disagree": 0}, "on_each_pair's_order": {"agree": 148, "disagree": 0, "too_close_to_tell": 5}, "mean_difference": -0.0632, "mean_absolute_difference_as_percent_of_the_mean_size": 7.5, "mean_absolute_difference_in_changes_between_members_as_percent_of_their_mean_size": 5.6}, "LAK against r²SCAN": {"on_each_member's_sign": {"agree": 18, "disagree": 0}, "on_each_pair's_order": {"agree": 150, "disagree": 0, "too_close_to_tell": 3}, "mean_difference": 0.0311, "mean_absolute_difference_as_percent_of_the_mean_size": 3.7, "mean_absolute_difference_in_changes_between_members_as_percent_of_their_mean_size": 3.9}}}]}